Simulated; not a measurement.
{"formula": "Ni3AuP8", "space_group": "R-3", "property": "optical response and colour of a metal", "method": {"name": "r²SCAN", "program": "dft", "known_error": "In our tests on 21 metals, its reflectance near 633 nm missed the measured one by 4 percentage points in the median, but by 19 to 28 in copper, TiN and AuAl₂, and in an earlier test by 38 in VN."}, "notes": ["The spectrum is that of independent particles, without local fields or spin–orbit coupling. The free electrons' damping isn't calculated, but taken as 0.1 eV. The transitions between bands are smeared by 0.1 eV, and their lifetimes, which would smooth peaks and dips, are left out.", "A reflectance is a flat surface's at normal incidence, and the colour is that of its mirror reflection in daylight. They and ε are means over polarisations. The film is free-standing and has that mean ε, and the sunlight is AM1.5G. The sphere is far smaller than the wavelength, and a value for a range is a mean over photon energy.", "The lowest plasmon is taken as the first energy at which ε₁ rises through zero with an ε₂ under 2, or under 5 if that zero is sharp. The strongest peak of energy loss can lie far higher. Over 8 eV ε₁ often grazes zero, so the plasmon can be many eV wide, and another zero could have counted. Its energy hasn't been tested against measurement."], "values": {"unscreened_plasma_energy_of_free_electrons_eV": 3.02, "polarisation_of_plasmon_and_onset": "none, as they are those of the mean ε", "lowest_plasmon_eV": 21.04, "interband_onset_eV": null, "reflectance_percent": {"450 nm": 58, "550 nm": 56, "633 nm": 53, "650 nm": 53}, "permittivity_at_633_nm": {"ε1": 20, "ε2": 25}, "interband_ε2": {"0.5 eV": 4.0, "0.75 eV": 1.4, "1 eV": 10, "1.25 eV": 18, "1.5 eV": 24, "2 eV": 25, "3 eV": 32, "5 eV": 8.8}, "colour_CIELAB": {"L*": 79, "a*": -1, "b*": -3, "C*": 3}, "sunlight_absorbed_by_an_opaque_piece_percent": 47, "daylight_through_a_10_nm_film_percent": 13, "width_of_hyperbolic_range_eV": 0.0, "absorption_of_a_small_sphere_in_water_um2_per_um3": {"400 to 700 nm": 6.6, "700 to 1350 nm": 2.2}, "mean_interband_ε2_from_800_to_2500_nm": 11}, "structure": {"cell": {"a": 7.874, "c": 9.614}, "sites": [["Ni", "9d", 0.5, 0, 0.5], ["Au", "3b", 0, 0, 0.5], ["P", "6c", 0, 0, 0.1155], ["P", "18f", 0.0131, 0.2703, 0.3649]], "relaxed_in": "r²SCAN", "starting_structure": "a guess, made by putting other elements into a structure that a learned potential had relaxed, and scaling its cell"}, "ground_state": {"method": "r²SCAN", "program": "dft", "energy_above_hull_meV_per_atom": 52, "magnetic_order": "none"}, "notes_on_the_results": {"notes": ["The mean ε₁ first rises through zero at 0.59 eV, but with an ε₂ of 6.1 that is too damped to count as a plasmon. The lowest zero that is sharp, or has little loss, is the plasmon at 21.04 eV.", "Up to 8 eV, the mean ε₂ of the transitions between bands has a local peak of 32 at 2.8 eV. It is already over 1 at 0.3 eV, the lowest energy that is looked at, so no onset is given. A clear window, in which it stays under 1 just above the plasmon, is looked for only where the plasmon lies under 5 eV.", "Between 0.5 and 5 eV, a small sphere of it in water absorbs with its most prominent peak at 0.57 eV, where its cross-section for each volume is 8.6 μm² per μm³ and ε is −2.2 + 6.6i for the polarisation that absorbs most. By 5 eV that cross-section has risen further, to 61. The sphere's plasmon needs ε₁ near −3.5 and a small ε₂.", "From 2.96 eV to 3.10 eV, ε₁ is negative for one polarisation and positive for another. But to count as hyperbolic it has to be larger in size than ε₂ in both, and no such range is 0.05 eV wide. Within that stretch it comes nearest at 3.02 eV, where ε is 2.9 + 32i across c and −2.9 + 33i along c."]}, "run_times": {"this_property": ["r²SCAN single point with independent-particle optics (12 atoms, 432 k-points, 129 bands, k·p interpolation between the k-points): 33 s on 16 vCPUs (AMD EPYC)."]}}